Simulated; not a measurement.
{"material": "amorphous In₉₁Sn₉ oxide", "nominal_atomic_percent": {"In": 35.76, "O": 60.71, "Sn": 3.54}, "how_its_cells_were_made": "The learned potential PET-MAD-S 1.6 cooled 6 melts of about 100 atoms (starting temperature 3300 to 3700 K) at 75 to 660 K/ps, with its pressure corrected to DFT's, to 45% of their starting temperature, and then to 300 K in a few ps. VASP, in r²SCAN+rVV10 without spin, then relaxed each glass's atoms and volume at 0 K. Springs kept the hot anions from pairing. So fast a quench leaves more disorder than a real glass has, and the composition may really crystallise or unmix.", "cell": "Number 6 of 6. One cell's values scatter about the glass's.", "atoms_in_the_cell": {"In": 36, "O": 60, "Sn": 3}, "structure": {"method": "A learned potential's quench, last relaxed in r²SCAN+rVV10 by our DFT code.", "cubic_cell_side_angstrom": 10.961, "positions_angstrom": {"In": [[6.3, 10.01, 0.46], [4.51, 2.41, 10.5], [5.19, 8.71, 3.41], [0.65, 7.04, 0.19], [4.26, 5.9, 0.96], [10.18, 7.02, 8.18], [10.19, 1.9, 7.86], [9.69, 5.7, 2.64], [3.19, 8.97, 0.67], [8.59, 9.07, 2.72], [6.48, 0.95, 3.53], [8.85, 3.3, 4.68], [6.43, 5.47, 5.22], [0.72, 1.52, 4.87], [3.4, 0.96, 2.29], [1.06, 10.11, 7.52], [7.02, 8.24, 6.32], [3.84, 4.08, 3.81], [4.6, 10.6, 8.54], [2.26, 6.99, 3.25], [10.45, 7.79, 5.37], [10.02, 4.36, 10.48], [3.04, 7.58, 6.23], [3.49, 10.78, 5.5], [6.16, 2.5, 6.53], [1.33, 1.31, 10.57], [7.42, 1.89, 9.58], [5.34, 7.45, 8.89], [8.62, 10.71, 6.09], [0.81, 4.74, 5.38], [6.91, 3.99, 1.95], [7.78, 6.97, 0.27], [0.72, 10.08, 2.63], [7.59, 4.8, 8.27], [1.16, 3.6, 2.1], [2.41, 5.4, 8.82]], "O": [[9.06, 8.54, 6.92], [10.23, 5.92, 6.38], [9.43, 7.47, 1.53], [8.43, 4.96, 0.93], [10.5, 2.9, 5.99], [5.33, 5.08, 2.58], [8.35, 0.81, 7.89], [0.91, 2.56, 8.91], [9.01, 3.3, 9.04], [7.69, 4.05, 6.29], [3.08, 8.69, 4.51], [10.61, 0.16, 6.3], [8.72, 6.11, 9.45], [2.69, 5.08, 2.23], [5.23, 10.54, 4.49], [5.91, 9.16, 7.75], [0.29, 6.52, 3.89], [2.75, 6.74, 10.63], [8.1, 2.45, 2.76], [4.62, 9.08, 10.15], [7.56, 1.49, 5.24], [3.12, 9.65, 7.27], [7.62, 10.92, 2.08], [4.88, 2.21, 3.05], [6.22, 3.21, 8.5], [2.09, 4.17, 7.02], [0.94, 8.09, 6.9], [7.69, 9.45, 4.69], [5.65, 7.37, 4.97], [3.13, 1.02, 9.36], [2.17, 0.22, 3.83], [10.76, 2.47, 0.76], [7.93, 5.1, 3.76], [6.33, 2.89, 0.31], [4.51, 1.3, 7.01], [6.61, 6.41, 7.36], [3.99, 7.61, 2.1], [2.75, 2.45, 0.91], [7.85, 9.0, 10.33], [5.79, 0.6, 10.03], [3.55, 3.72, 9.24], [8.78, 0.84, 10.7], [4.64, 10.3, 1.76], [0.44, 5.69, 9.37], [1.41, 8.26, 1.72], [0.08, 0.02, 9.2], [1.97, 1.06, 6.55], [1.99, 10.77, 0.96], [5.09, 3.93, 5.43], [10.57, 0.97, 3.19], [1.99, 3.06, 4.03], [3.71, 6.7, 7.91], [2.71, 5.84, 4.96], [5.87, 6.29, 10.55], [10.06, 10.22, 1.22], [0.19, 5.21, 1.07], [10.72, 8.36, 9.77], [10.3, 9.24, 3.94], [10.53, 3.98, 3.56], [6.76, 8.33, 1.89]], "Sn": [[9.31, 1.22, 1.67], [2.72, 2.44, 7.83], [9.6, 9.96, 10.23]]}}, "density": {"method": "The volume that VASP's r²SCAN+rVV10 gave after the learned potential's quench.", "known_error": "It was 4% from the measured density (root mean square) in 45 oxide glasses and dense films.", "g_per_cm3": 6.87}, "thermal_conductivity": {"method": "Calculated by the harmonic theory of Allen and Feldman, in r²SCAN+rVV10 without spin, by our plane-wave PAW DFT code. That relaxed the cell's atoms again at its volume, to 0.003 eV/Å, and found its force constants by perturbation theory, at 500 eV and Γ. They were interpolated to 4×4×4 wavevectors, with the long-ranged forces of the Born charges. A mode's diffusivity sums its couplings to the others by the heat flux, and we gave that sum's delta function a Gaussian's standard deviation of 1 meV, which is four spacings of the lower half of the modes. The modes have Bose–Einstein statistics, and the structure is frozen at every temperature. Anharmonicity, the long free paths of sound waves, any electrons' heat and a film's interfaces are left out.", "known_error": "It usually reads low, and it failed its check on films. For about 55 bulk oxide glasses at room temperature, it gave a median 0.8 of the measured value, and 0.65 to 1.1 for eight in ten. About a quarter of those were measured as diffusivities, which we multiplied by our own heat capacities. For 19 oxide and nitride films the median was 0.8 too, but that range was 0.5 to 1.6, and it predicted the changes between one laboratory's films no better than assuming none. In–Zn and In–Ga–Zn oxides read 0.45 to 0.75, and no oxide of Hf or Zr could be checked. Other temperatures are nearly unchecked, and the cold values can be much lower still, as Si₃N₄'s was at 100 K.", "at_300_k_w_per_m_k": 0.819, "along_x_y_and_z_at_300_k_w_per_m_k": [0.806, 0.818, 0.833], "by_temperature_w_per_m_k": {"100 K": 0.457, "150 K": 0.604, "200 K": 0.705, "250 K": 0.773, "300 K": 0.819, "400 K": 0.873, "500 K": 0.902, "600 K": 0.919}}, "dielectric_response": {"method": "Perturbation theory in r²SCAN+rVV10 by our DFT code, on a shifted 2×2×2 mesh, with the ions' part from the harmonic modes at Γ. One soft mode can dominate that part in a cell.", "known_error": "These weren't themselves checked against measurements. In 356 oxide cells both constants were a median 2% above those of a method in VASP, whose static constant erred by about 25% against measured oxides. That one was 1.6 to 1.8 times too high for five of nine films with much La or Zr, and only 0.4 to 0.6 of the four highest measured constants, those of Nb₂O₅, SrTa₂O₆, LaLuO₃ and a bismuth borate.", "electronic_dielectric_constant": 4.52, "static_dielectric_constant": 15.3, "mean_born_charges_e": {"In": 3.25, "O": -2.15, "Sn": 4.0}}, "notes_on_the_results": {"remarks": ["3 of the 6 melts showed Bragg peaks at first, and ended amorphous only when cooled again, faster."]}, "run_times": ["r²SCAN+rVV10 relaxation, perturbation theory with a field and Allen–Feldman sums in our DFT code (99 atoms): 797 s on 16 vCPUs (Intel Xeon)."]}